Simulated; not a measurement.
{"formula": "Sn(SeO3)2", "space_group": "P2_1/c", "property": "band gap under pressure", "method": {"name": "r²SCAN, from cells of slightly less and more volume with the shape and atoms relaxed, at 0 K", "program": "dft", "known_error": "In our tests of r²SCAN on nine mostly stiff crystals without moments, the gap's dE/d ln V was on average 1.0 eV from the measured one and its dE/dP 7 meV per GPa, though a soft crystal's error per GPa can be many times that."}, "notes": ["The slopes leave out spin–orbit coupling, which can change them.", "The remaining notes are on the crystal's structure and ground state.", "The gap in r²SCAN is typically 20 to 30% too narrow, by our tests."], "caution": "Some of these results are doubtful; see the notes after them.", "structure": {"cell": {"a": 4.811, "b": 8.594, "c": 7.036, "beta": 111.43}, "sites": [["Sn", "2a", 0, 0, 0], ["Se", "4e", 0.3616, 0.1509, 0.6883], ["O", "4e", 0.0827, 0.0646, 0.7433], ["O", "4e", 0.2782, 0.1567, 0.1984], ["O", "4e", 0.3493, 0.6538, 0.5794]], "relaxed_in": "r²SCAN", "starting_structure": "a calculated one from the Materials Project"}, "values": {"gap_slope_with_pressure_meV_per_GPa": 105, "gap_slope_with_log_volume_eV": -3.75, "least_direct_gap_slope_with_log_volume_eV": -3.16, "hydrostatic_bulk_modulus_GPa": 35.8}, "ground_state": {"method": "r²SCAN", "program": "dft", "energy_above_hull_meV_per_atom": 0, "band_gap_eV": 4.0, "band_gap_with_spin_orbit_eV": 4.0, "magnetic_order": "none"}, "notes_on_the_results": {"notes": ["With 2% less and more volume (steps of 0.02 in ln V), and the shape and atoms relaxed, the pressure changes by +0.77 and −0.66 GPa, which is a bulk modulus of 35.8 GPa. Each 1% of volume changes a by 0.34%, b by 0.22% and c by 0.71%, and the angles too.", "The r²SCAN gap changes by +77 meV when squeezed and by −73 meV when stretched, so dE/d ln V is −3.75 eV and dE/dP is 104.9 meV per GPa.", "The least direct gap changes by +60 meV when squeezed and by −67 meV when stretched, so its dE/d ln V is −3.16 eV and its dE/dP is 88.3 meV per GPa.", "Its elastic constants didn't settle whether the structure is mechanically stable, and these results are for it with its symmetry kept."]}, "run_times": {"this_property": ["r²SCAN relaxation in a fixed cell, 9 runs (18 atoms, 144 k-points): from 13 s (3 steps) to 35 s (6 steps) on 16 vCPUs (AMD EPYC), summing to 3.4 min.", "r²SCAN single point with band energies, 3 runs (18 atoms, 40 k-points): from 8 s to 10 s (both of those: bands at 65 k-points) on 16 vCPUs (AMD EPYC), summing to 27 s.", "Together these used 62 vCPU-minutes."]}}